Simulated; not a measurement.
{"formula": "Rb2NaAl6F21", "space_group": "C2", "property": "point defect", "of": {"defect": "Na vacancy"}, "method": {"name": "r²SCAN supercell at one k-point, searched from several starting structures in PBEsol, corrected for its size, and set against HSE06's band edges", "program": "VASP 6.6.1, with our DFT code for the band edges and the permittivity, and pydefect 0.10.1 for the correction"}, "notes": ["The remaining notes are on the crystal's structure and ground state.", "The gap of a halide in r²SCAN is typically 25 to 35% too narrow, by our tests."], "caution": "Some of these results are doubtful; see the notes after them.", "values": {"stable_charges": null, "transition_levels": null, "formation_energy_with_fermi_level_at_valence_band_top_eV": null, "formation_energy_with_fermi_level_in_mid_gap_eV": null}, "structure": {"cell": {"a": 12.044, "b": 6.975, "c": 10.149, "beta": 113.2}, "sites": [["Rb", "4c", 0.1368, 0, 0.9067], ["Na", "2a", 0, 0.4787, 0], ["Al", "4c", 0.0635, 0.4651, 0.6909], ["Al", "4c", 0.1867, 0.2154, 0.31], ["Al", "4c", 0.1867, 0.716, 0.307], ["F", "2b", 0, 0.5127, 0.5], ["F", "4c", 0.0347, 0.6489, 0.2861], ["F", "4c", 0.0526, 0.2839, 0.3397], ["F", "4c", 0.1075, 0.2239, 0.1252], ["F", "4c", 0.1231, 0.4222, 0.8757], ["F", "4c", 0.1402, 0.717, 0.12], ["F", "4c", 0.1454, 0.9647, 0.3118], ["F", "4c", 0.1603, 0.2833, 0.6641], ["F", "4c", 0.1754, 0.6495, 0.712], ["F", "4c", 0.2308, 0.4656, 0.3133], ["F", "4c", 0.2305, 0.7045, 0.4989]], "relaxed_in": "r²SCAN", "starting_structure": "a measured one from the Crystallography Open Database"}, "ground_state": {"method": "r²SCAN", "program": "our DFT code", "energy_above_hull_meV_per_atom": 1, "magnetic_order": "none"}, "notes_on_the_results": {"notes": ["By its imaginary polar vibration the perfect crystal would distort at 0 K, and these numbers are for the undistorted form.", "Charges from +3 to −1 were calculated, in a supercell of 90 atoms whose images lie 10.1 Å apart. There, at one mean-value k-point, away from Γ, VASP relaxed 16 defect structures with PBEsol, and then, with r²SCAN, the best at each charge that the defect held. A relaxation stops, often at its first step in the second functional, once it is predicted to gain under 4 meV more in the first or 8 meV in the second, and that gain is counted. One that runs out of steps may have up to 50 meV left. The size correction (after Kumagai and Oba) uses a static permittivity taken as 4.8 to 11.6 by axis. In our DFT code's perturbation theory with r²SCAN a polar vibration is imaginary, at 26i cm⁻¹, so the crystal has no static permittivity of its own, and that vibration is taken as real and very soft.", "The band edges are HSE06's, by our DFT code, 9.6 eV apart. Aligned by the mean electrostatic potential, HSE06's valence-band top lies 1.14 eV below r²SCAN's, and its conduction-band bottom 0.19 eV above r²SCAN's, whose gap is 8.24 eV with the supercell's settings. Unless it is said below, a deep level stays put while those edges move, so its depth changes by that edge's shift.", "The defect's levels aren't settled, since at a charge of +2 a run didn't finish or didn't settle.", "The study goes on without counting those runs of the defect, so none of the numbers below is settled. That leaves no calculated state at a charge of +2, though one there may be stable. It may lie far lower, so any formation energy below may be far too high, and any charge beyond those that were calculated is a guess. As the Fermi level rises through the gap, the defect's charge goes from 0 to −1. (0/−1) lies 3.15 eV above the valence-band top and 6.42 eV below the conduction-band bottom: its hole traps itself on a single F (one with 1 Al and 2 Rb neighbours). That comes from the closed shell's own orbital, counted from the band edge, which avoids the self-interaction that spreads such a carrier. This level moves with that edge, so HSE06's shift is no part of its depth. A missing state could only deepen the acceptor level.", "At a charge of −1, its 6 nearest F (at first 2.27 to 2.34 Å away) move about 0.15 Å outwards. At a charge of 0 the defect has the trapped hole. 94% of its orbital is on one F. The F's bond to Al, of 1.72 Å, lengthens by 0.34 Å, and its 2 bonds to Rb, of 2.76 to 2.86 Å, lengthen by between 0.24 and 0.34 Å.", "Formation energy, not settled: −0.55 eV with the Fermi level in mid-gap (1.08 eV at the valence-band top and −5.34 eV at the conduction-band bottom), under the conditions of growth that favour the defect most, with a chemical potential, counted from the element at 0 K, of −5.37 eV for Na, in equilibrium with F₂ gas at 1000 K and 1 bar, solid AlF₃ from the Materials Project, solid Rb₂NaAl₃F₁₂ from the Materials Project and solid RbAlF₄ from the Materials Project. Under the conditions that favour it least, it costs 4.33 eV more. Where the energy is below zero, the defect would form until it had moved the Fermi level. These energies put the crystal 1 meV per atom above its competing phases of other formulas, which is within the functional's error, so it is taken as level with them, which narrows the chemical potentials' range or fixes them.", "At a charge of 0 the defect can capture an electron from the conduction-band bottom, which frees 6.42 eV. Its luminescence isn't settled, since its levels aren't, so these numbers are only for information. The atoms then move, by 5.7 amu^½ Å in mass-weighted distance, and give 2.32 eV to phonons, so the emission peaks at 4.10 eV. Of that relaxation, 0.69 eV is the correction for the cell's size, mostly for the ions' polarisation beyond it. The motion and its forces are only those within the cell. By the forces that set off that motion, the phonons' mean energy is 50 meV, and so the Huang–Rhys factor is 46. That makes the band 0.80 eV wide at half its height in the cold, and 0.93 eV at 300 K. The two states' parabolas cross 1.8 eV up, which is the classical barrier to capture without light. Any error in HSE06's gap passes into these energies.", "At a charge of +2 at least one starting structure didn't settle, or rearranged the whole cell, and is left out."], "on_the_method": {"known_error": "This sort of defect wasn't checked systematically, but donors' levels deeper than 0.1 eV were 0.4 eV from measured ones on average, and anion vacancies' 0.6 eV; formation energies were 0.5 eV off for Schottky and Frenkel pairs, nearly all in halides, and a like calculation of neutral oxygen vacancies was 0.8 eV off."}}, "run_times": {"this_property": ["Our DFT code, r²SCAN single point (30 atoms, 24 k-points): 17 s on 4 vCPUs (Intel Xeon).", "Our DFT code, HSE06 single point with band energies (30 atoms, 15 k-points, bands at 1 k-point): 96 s on 16 vCPUs (AMD EPYC).", "Our DFT code, r²SCAN single point with band energies (30 atoms, 63 k-points, bands at 4 k-points): 12 s on 16 vCPUs (AMD EPYC).", "Our DFT code, r²SCAN DFPT Γ-point phonons, permittivity and Born charges with their ground state (30 atoms, 24 k-points, further k-points of its own for the field's response): 72 s on 16 vCPUs (AMD EPYC).", "pydefect, finite-size charge corrections, 24 runs: 2 to 4 s each on 4 vCPUs, summing to 55 s.", "Its runs, timed or not, include those on the perfect crystal, and any on an element, but not those behind its hull of competing phases."]}}